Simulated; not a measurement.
{"formula": "CsNaNbCl6", "space_group": "P-31c", "property": "refractive index and optical absorption", "method": {"name": "r²SCAN+rVV10 by independent particles, moved to HSE06's gap, without excitons, local fields, phonons or spin–orbit coupling", "program": "dft", "known_error": "We have no test on magnets, and in our tests on 54 other crystals with direct gaps over 1.2 eV, it missed the refractive index measured below the gap by 3% on average."}, "notes": ["The onsets share the error of HSE06's gap. In our one test on a magnet of a 4d or 5d metal HSE06's gap was about 2 eV wider than the measured one, and in 44 magnetic insulators of 3d metals it missed by 0.7 eV on average.", "The remaining notes are on the crystal's structure and ground state.", "Without a U, the gap in r²SCAN+rVV10 of a compound with moments on an open d shell can be several times too narrow.", "r²SCAN+rVV10 can choose the wrong magnetic order, or give one to a crystal that really has none."], "caution": "Some of these results are doubtful; see the notes after them.", "structure": {"cell": {"a": 6.789, "c": 15.063}, "sites": [["Cs", "2b", 0, 0, 0], ["Na", "2c", "1/3", "2/3", 0.25], ["Nb", "2d", "2/3", "1/3", 0.25], ["Cl", "12i", 0.0362, 0.3843, 0.6557]], "relaxed_in": "r²SCAN+rVV10", "starting_structure": "a calculated one from the Alexandria database"}, "values": {"refractive_index_at_long_wavelengths": 1.7, "electronic_permittivity": 2.9, "refractive_index_at_589_nm": 1.68, "refractive_index_at_589_nm_by_polarisation": {"across c": 1.66, "along c": 1.71}, "birefringence_at_long_wavelengths": 0.033, "birefringence_at_589_nm": 0.096, "abbe_number": null, "onset_of_direct_absorption_at_1_per_μm_eV": 1.73, "onset_above_band_gap_eV": 0.12, "onset_of_direct_absorption_at_10_per_μm_eV": 4.57, "direct_absorption_at_589_nm_per_μm": 0, "efficiency_of_an_ideal_solar_cell_0.5_μm_thick_by_direct_absorption_percent": 7.5}, "ground_state": {"method": "r²SCAN+rVV10", "program": "dft", "energy_above_hull_meV_per_atom": 72, "magnetic_order": "ferromagnetic", "kind_of_order_is_decided_in_this_method": false}, "notes_on_the_results": {"notes": ["Every transition is moved up by 1.17 eV, which makes the least direct gap 1.61 eV, as in HSE06. That is also its band gap.", "The transition across r²SCAN+rVV10's least direct gap, at M, is forbidden or nearly so: its Kane energy 2|p|²/m is under 0.01 eV. No transition at that point up to 3.0 eV higher has a mean Kane energy of 1 eV.", "The polarisations' onsets lie close together: their spread, from where one reaches 1 per μm to where all do, is 0.03 eV.", "Up to 9 eV, the mean ε₂, smoothed by 0.1 eV, has 5 peaks, of which the lowest in energy and the most prominent are 0.53 at 1.8 eV, 3.4 at 5.1 eV, 3.2 at 7.6 eV and 4.1 at 8.7 eV.", "The mean index rises by 0.2013 from 656 to 486 nm, for an Abbe number of 3.4, which doesn't count, since the crystal absorbs at or near those wavelengths.", "Sunlight (AM1.5G) offers 25.2 mA/cm² above the band gap of 1.61 eV, of which a film 500 nm thick on a mirror, with no reflection at its front, absorbs 6.4. With only the radiative loss of a perfect absorber with that gap, a film's efficiency would be 7.5%. That is as uncertain as the absorption near the edge.", "The shift exceeds the gap that it corrects, so the strength of the absorption near the edge is uncertain. Where that absorption is strong, the index is uncertain too, even at long wavelengths. In a magnet one shift for all transitions is crude, and those within an ion's own shell, which colour many such crystals, are missing. Its magnetic order, with its orbitals, has less symmetry than the given structure, and so adds to any difference between polarisations. Domains, or warmth, would average that part out.", "The order of its spins splits polarisations that the given structure makes alike, so the spread of the onsets is unsure, and the birefringence may owe something to that order.", "The remaining notes are on the crystal's structure and ground state.", "The magnetic order is undecided, since the lowest states are too close to rank with confidence.", "The gap depends on the order: in r²SCAN+rVV10 and on the same k-points, another state, with opposed spins and no net moment, has a gap that is 0.05 eV wider.", "A distortion to a lower symmetry strains the crystal by up to 0.8% and shifts atoms by up to 0.04 Å, which is averaged out in the structure that is given."]}, "run_times": {"this_property": ["HSE06 single point with band energies (18 atoms, 12 k-points, bands at 3 k-points, spin-polarised): 44 s on 16 vCPUs (Intel Xeon).", "r²SCAN+rVV10 single point with independent-particle optics (18 atoms, 75 k-points, 187 bands, k·p interpolation between the k-points, spin-polarised): 88 s on 16 vCPUs (Intel Xeon).", "r²SCAN+rVV10 single point with independent-particle optics (18 atoms, 75 k-points, 1 k-point for the optics, 34 empty bands, spin-polarised): 1.7 min on 16 vCPUs (Intel Xeon).", "Together these used 63 vCPU-minutes."]}}